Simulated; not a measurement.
{"formula": "Ba2In2Sn7", "space_group": "C2/m", "property": "relaxed structure and formation energy", "method": {"name": "r²SCAN", "program": "dft", "known_error": "On alloys and other crystals with few anions or none in our tests, it missed measured formation enthalpies by 0.05 eV per atom and volumes by 1.5% on average. Its competing phases and elements may have used any of our builds. Put on one zero, their energies agreed within 0.13 meV per atom in nine of ten, but about one magnetic run in fifty ended in another state."}, "notes": ["A learned potential took the relaxation's first steps, and DFT finished it. No distortion of lower symmetry was looked for, except any that an order of spins or orbitals brings, so the crystal may be unstable against one.", "The values with spin–orbit coupling rest on a further run, with no atom moved. All the others leave it out.", "The hull is built from a list of measured and predicted phases of these elements, in the same method. Most of those were relaxed by a learned potential and then loosely by DFT, which in a few left the potential's cell as it was.", "The states at the Fermi level are averaged over about 0.1 eV.", "A label such as Sn1 counts that element's sites, in the structure's order.", "The formation energy is relative to bcc Ba, tetragonal In and grey Sn.", "Our list of phases has no other structure of this formula, so none was compared.", "r²SCAN puts grey tin, the reference for Sn, about 0.1 eV per atom too far below white tin, the metal (against the real difference in Mehl et al., arXiv:2010.07168). So a metal's formation energy can be about 0.1 eV too high for each Sn atom, as our fit to measured intermetallics also finds, with a wide scatter. That changes its energy above the hull only where elemental Sn is a competing phase."], "structure": {"cell": {"a": 10.454, "b": 11.128, "c": 6.414, "beta": 105.94}, "sites": [["Ba", "4i", 0.2094, 0, 0.131], ["In", "4g", 0, 0.2744, 0], ["Sn", "2c", 0, 0, 0.5], ["Sn", "4i", 0.4421, 0, 0.6962], ["Sn", "8j", 0.2225, 0.1786, 0.6664]], "relaxed_in": "r²SCAN", "before_relaxation": {"source": "a calculated one from the Alexandria database", "space_group": "C2/m", "cell": {"a": 10.345, "b": 11.217, "c": 6.372, "beta": 103.5}, "sites": [["Ba", "4i", 0.2138, 0, 0.1354], ["In", "4g", 0, 0.2701, 0], ["Sn", "2c", 0, 0, 0.5], ["Sn", "4i", 0.436, 0, 0.6994], ["Sn", "8j", 0.2127, 0.1841, 0.67]]}}, "values": {"formation_energy_eV_per_atom": -0.273, "energy_above_hull_meV_per_atom": 128, "cohesive_energy_eV_per_atom": 3.15, "band_gap_eV": 0.0, "states_at_fermi_level_per_eV_per_atom": 0.38, "unenhanced_sommerfeld_coefficient_mJ_per_K2_per_mol_of_atoms": 0.89, "density_g_per_cm3": 6.18, "volume_Å3_per_atom": 32.61, "magnetic_order": "none", "formation_energy_with_spin_orbit_eV_per_atom": -0.275, "band_gap_with_spin_orbit_eV": 0.0, "states_at_fermi_level_with_spin_orbit_per_eV_per_atom": 0.37, "dimensions_of_bonding": 3, "is_polar": false, "nearest_neighbours_Å": {"Sn–Sn": 2.84, "In–Sn": 3.13, "Ba–Sn": 3.51}, "neighbours": {"Ba": "11 Sn at 3.51 to 4.17 Å, 2 In at 3.72 Å and 1 Ba at 4.24 Å [2 more In at 4.20 Å]", "In": "4 Sn (2 at 3.13 and 2 at 3.14 Å) and 2 Ba at 3.72 Å", "Sn1": "4 Sn at 3.02 Å and 4 Ba (2 at 3.64 and 2 at 4.04 Å)", "Sn2": "3 Sn (2 at 3.00 and 1 at 3.08 Å), 2 In at 3.13 Å and 2 Ba at 3.51 and 3.77 Å [1 more Sn at 3.75 Å]", "Sn3": "3 Sn (1 at 2.84, 1 at 3.00 and 1 at 3.02 Å), 1 In at 3.14 Å and 3 Ba (1 at 3.62, 1 at 3.81 and 1 at 3.94 Å) [1 more In at 3.72 Å]"}, "lowest_mixture_of_other_formulas": [{"formula": "BaSn2", "space_group": "P-3m1", "share_of_atoms": 0.409, "formation_energy_eV_per_atom": -0.696, "structure_is_from": "the Materials Project"}, {"formula": "Sn", "share_of_atoms": 0.364}, {"formula": "BaIn4", "space_group": "I4/mmm", "share_of_atoms": 0.227, "formation_energy_eV_per_atom": -0.513, "structure_is_from": "the Materials Project"}], "energy_above_that_mixture_meV_per_atom": 128}, "notes_on_the_results": {"notes": ["No moments survive from a start with parallel spins."]}, "run_times": {"relaxation_and_ground_state": ["The learned potential PET-MAD, first guess at the structure, which DFT may not use (11 atoms): 13 s on 4 vCPUs (AMD EPYC).", "r²SCAN single point, 2 runs (11 atoms): 17 s (96 k-points, light settings) and 18 s (24 k-points, spin-polarised) on 4 vCPUs (AMD EPYC).", "r²SCAN single point, 2 runs (11 atoms): 12 s (288 k-points) and 12 s (96 k-points, spin-polarised, light settings) on 16 vCPUs (AMD EPYC).", "r²SCAN relaxation (11 atoms, 120 k-points, 7 steps): 15 s on 16 vCPUs (AMD EPYC).", "r²SCAN single point with band energies (11 atoms, 120 k-points, bands at 188 k-points): 17 s on 16 vCPUs (AMD EPYC).", "r²SCAN single point with density of states (11 atoms, 60 k-points, 480-point k-mesh for the density of states): 15 s on 16 vCPUs (AMD EPYC).", "r²SCAN+SOC single point with density of states (11 atoms, 60 k-points, 480-point k-mesh for the density of states): 51 s on 16 vCPUs (AMD EPYC).", "Together these used 36 vCPU-minutes."]}}